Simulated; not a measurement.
{"material": "amorphous SiO₂/largely crystalline HfO₂ with an oxide layer of 75% Dy and 25% Sn", "family": "dipole layers between amorphous silica and largely crystalline hafnia", "design": {"dopant": "Dy", "codopant": "Sn", "share": 25}, "added_cations_1e14_per_cm2": {"Dy": 5.44, "Sn": 1.81}, "method": "Learned potentials made this structure. NEP89 quenched the two films, and PET-MAD relaxed them, and then, with every mass set to 25 u, melted the middle of the stack at 5000 K, held it at 3200 K for 4.5 ps, cooled it to 1400 K in 9 ps and then to 100 K, and relaxed it. r²SCAN in our DFT code at 500 eV (PAW, Γ point, dipole correction) then relaxed it for up to 12 steps, towards 0.12 eV/Å. Atoms tagged 0 stayed where the potentials put them, and those tagged 2 moved as one body. The undoped stacks' and crystalline oxides' values were calculated beforehand in our DFT code, with the same PAW files. A threshold shift is the vacuum step of a blank, which is the same stack with a layer of HfO₂, less this stack's. The learned potential is poor for open 4f shells, so it melted Y in place of Dy, and only the DFT relaxation tells the two apart. There Dy is trivalent, with its 4f electrons held in the core, so their levels are left out of the gap.", "check_against_measurements": "This method missed its check: for six elements, differences between mean shifts were 0.32 V off, where 0.25 was allowed and predicting no change gives 0.44. That supports a large change's direction, and not its size. The other quantities are unchecked. Measured with Dy alone, in other stacks: about −0.25 V from a 1 nm cap, of which an unknown share reached the interface (Van Elshocht et al., Journal of Vacuum Science and Technology B 27, 209, 2009). No measured shift was compared for Sn.", "limits": "There is no silicon channel, gate metal or fixed charge, and the layer was put at the interface by hand. The potentials have no explicit long-range electrostatics. PET-MAD's energies favour large dipoles more than r²SCAN's do, so it probably exaggerates differences between layers. The slab's free faces can set its gap. The melt's height is fixed by an assumed volume for each oxide, which the added thickness mostly repeats.", "note": "This is one small glass. Its step scatters from glass to glass by 0.6 to 1.2 V, depending on the layer, so only the mean of many is a prediction. A state's shares are as our DFT code divides it among the atoms, and another division would give other shares.", "caution": "Some of these results are doubtful; see the notes after them.", "zero_of_the_shifts": "The blank only adds HfO₂ to HfO₂, which should shift nothing, yet its vacuum step lies 0.26 ± 0.05 V from that of the stack with no layer, for an unknown cause. So the zero of these shifts is unsure by about that much, and those from the blank were mostly more negative than the measured ones. This layer's mean shift is negative from the blank and positive from the stack with no layer, so the calculation doesn't show which way it moves a threshold.", "threshold_shift_of_all_cells_V": {"mean": -0.245, "standard_error": 0.073, "cells": 123, "mean_from_the_stack_with_no_layer": 0.01}, "r2SCAN": {"vacuum_step_hafnia_less_silica_eV": 0.158, "slab_gap_eV": 3.296, "highest_filled_state_shares": {"O": 0.95, "Si": 0.0, "Hf": 0.05, "Dy": 0.0, "Sn": 0.0}, "lowest_empty_state_shares": {"O": 0.62, "Si": 0.06, "Hf": 0.03, "Dy": 0.09, "Sn": 0.2}, "threshold_shift_V": -1.509, "largest_force_left_eV_per_angstrom": 0.785, "dopants": {"Dy": {"effective_coordination_number": 4.95, "oxygen_bond_angstrom": 2.242, "share_of_its_oxygens_on_Si": 0.43, "share_of_its_oxygens_on_Hf": 0.57}, "Sn": {"effective_coordination_number": 4.97, "oxygen_bond_angstrom": 1.998, "share_of_its_oxygens_on_Si": 0.2, "share_of_its_oxygens_on_Hf": 0.6}}, "Si_O_Si_bridges": 43, "oxygens_on_one_Si": 10, "O_O_bonds": 0}, "structure_from_the_learned_potentials": {"cell_angstrom": [10.5, 10.5, 29.0], "elements": "O O O O Si O O Si O Si O Si O O O O O Si Si O O Si Si Si O Si O O O Si O O O Si Si O O O Si O Si O O Si O Si O O Si O O O O O Si O O O O O O Si O Si Si O O O Si O O Si O O Hf O O O O O Hf O Hf Hf O O O Hf Hf O Hf Hf O O Hf Hf O O O O O O O O O Hf O O Hf Hf O O O O O O O Hf O O O Hf Hf Hf O Hf Hf O O O Hf O O O Hf O O O Hf O Hf O Hf O O Dy O Dy Dy Dy O O O O O Dy O O O Sn Dy O O O Sn", "tags": "111010101100111010101010011111110101000001110000000000011001110011110001112212122212112122222111111122121221212212112121112111222212211221112122111111111111111111111", "positions_angstrom": [[0.07, 4.32, 14.099], [7.881, 8.3, 9.69], [5.902, 2.773, 14.233], [5.884, 2.443, 5.468], [2.878, 3.264, 11.392], [0.564, 1.267, 5.384], [6.749, 2.474, 11.769], [8.22, 1.629, 8.269], [9.037, 6.064, 9.226], [3.192, 5.927, 10.122], [4.979, 0.571, 7.234], [3.121, 4.092, 7.651], [5.586, 1.774, 17.062], [0.717, 9.134, 9.714], [1.654, 0.075, 11.822], [8.508, 2.124, 5.229], [9.117, 7.175, 11.623], [9.2, 8.319, 5.846], [1.774, 8.264, 8.939], [8.0, 7.351, 5.24], [5.264, 0.468, 9.902], [5.835, 0.018, 8.487], [8.447, 8.641, 11.203], [1.862, 1.843, 8.746], [3.276, 1.653, 5.6], [4.527, 7.973, 8.883], [8.414, 2.173, 9.787], [3.471, 4.912, 8.945], [7.292, 8.979, 12.234], [0.092, 3.866, 12.56], [8.024, 4.618, 11.063], [0.029, 5.016, 11.397], [7.012, 6.582, 7.517], [9.177, 5.759, 10.817], [3.934, 6.487, 6.138], [3.253, 8.968, 9.279], [9.583, 1.3, 7.465], [5.411, 6.386, 5.444], [4.66, 1.943, 6.418], [0.157, 7.94, 5.196], [6.974, 6.236, 5.916], [9.506, 9.956, 11.243], [4.101, 2.642, 12.218], [8.141, 2.987, 11.172], [1.915, 0.639, 7.654], [9.534, 1.0, 5.862], [1.792, 3.168, 7.783], [2.84, 7.321, 5.279], [8.152, 7.243, 8.477], [7.395, 0.229, 8.081], [2.162, 9.77, 5.393], [4.149, 7.168, 7.58], [7.429, 4.682, 5.597], [3.195, 5.057, 6.363], [1.643, 8.293, 5.776], [5.3, 0.582, 12.934], [4.494, 6.941, 10.164], [9.048, 9.944, 5.595], [7.467, 2.858, 7.51], [1.896, 6.816, 9.697], [2.994, 4.898, 11.359], [5.57, 2.167, 12.825], [4.41, 3.12, 7.508], [1.981, 0.748, 6.009], [9.526, 1.984, 16.25], [2.843, 2.387, 9.994], [5.75, 8.879, 8.488], [1.534, 3.005, 12.343], [7.337, 3.072, 5.902], [9.196, 7.953, 7.449], [1.437, 8.235, 7.373], [0.477, 10.417, 10.671], [4.345, 4.3, 16.083], [0.301, 8.409, 20.11], [2.135, 0.508, 23.376], [0.382, 6.907, 23.8], [3.665, 5.861, 19.672], [2.138, 9.755, 21.791], [5.832, 6.704, 17.89], [5.636, 9.762, 21.788], [9.134, 0.51, 23.374], [5.635, 7.235, 21.989], [8.894, 9.992, 19.709], [5.635, 0.512, 23.372], [9.09, 5.462, 17.896], [9.01, 8.699, 18.104], [5.635, 1.985, 21.982], [5.597, 9.585, 19.652], [7.386, 8.349, 22.272], [7.386, 4.467, 23.745], [5.634, 5.762, 23.376], [0.386, 3.095, 22.274], [3.886, 4.466, 23.748], [0.202, 5.83, 19.906], [7.277, 8.19, 17.019], [0.739, 1.981, 18.564], [4.52, 0.699, 19.059], [7.384, 8.649, 20.201], [6.914, 5.214, 15.575], [3.762, 8.745, 20.058], [0.385, 4.465, 23.745], [9.136, 7.23, 21.979], [7.498, 3.218, 20.166], [7.388, 6.909, 23.798], [1.287, 8.621, 17.76], [7.386, 3.099, 22.271], [2.135, 7.228, 21.985], [0.323, 3.265, 20.039], [3.884, 8.347, 22.275], [8.818, 4.781, 19.768], [7.385, 9.717, 23.746], [0.384, 9.714, 23.742], [7.339, 5.945, 20.116], [2.135, 1.978, 21.984], [7.216, 0.626, 19.606], [4.475, 3.309, 20.068], [3.883, 6.908, 23.804], [5.919, 2.217, 19.172], [9.136, 1.981, 21.984], [8.213, 2.863, 15.99], [2.128, 0.549, 18.082], [0.062, 7.042, 18.243], [3.884, 3.098, 22.273], [5.531, 5.21, 19.651], [4.17, 9.904, 15.733], [1.878, 9.529, 19.512], [2.134, 5.758, 23.377], [5.634, 4.513, 21.79], [3.884, 1.658, 23.8], [3.886, 9.716, 23.749], [5.13, 6.176, 16.155], [7.384, 1.659, 23.797], [9.132, 9.758, 21.788], [2.664, 1.93, 15.58], [3.78, 0.884, 16.944], [9.136, 4.508, 21.787], [0.385, 1.656, 23.803], [9.592, 0.966, 17.543], [1.985, 4.845, 19.578], [0.284, 0.45, 19.832], [9.135, 5.761, 23.371], [6.197, 3.997, 18.113], [0.386, 8.344, 22.271], [2.137, 4.507, 21.792], [0.132, 3.109, 16.752], [10.177, 9.403, 16.152], [3.264, 6.733, 15.475], [1.442, 1.083, 13.958], [9.131, 5.142, 15.765], [6.359, 9.45, 14.059], [0.646, 1.259, 9.729], [6.045, 7.727, 15.342], [1.426, 9.516, 14.688], [8.014, 9.424, 15.584], [10.089, 1.091, 15.016], [2.194, 4.175, 16.268], [9.856, 7.184, 16.152], [6.07, 9.425, 17.738], [9.427, 2.761, 12.186], [6.214, 3.379, 16.08], [3.955, 10.198, 11.425], [1.531, 5.713, 17.713], [2.335, 3.27, 18.266], [4.113, 8.729, 13.052], [3.133, 8.53, 14.748]]}, "structure_after_r2SCAN": {"cell_angstrom": [10.5, 10.5, 29.0], "elements": "O O O O Si O O Si O Si O Si O O O O O Si Si O O Si Si Si O Si O O O Si O O O Si Si O O O Si O Si O O Si O Si O O Si O O O O O Si O O O O O O Si O Si Si O O O Si O O Si O O Hf O O O O O Hf O Hf Hf O O O Hf Hf O Hf Hf O O Hf Hf O O O O O O O O O Hf O O Hf Hf O O O O O O O Hf O O O Hf Hf Hf O Hf Hf O O O Hf O O O Hf O O O Hf O Hf O Hf O O Dy O Dy Dy Dy O O O O O Dy O O O Sn Dy O O O Sn", "tags": "111010101100111010101010011111110101000001110000000000011001110011110001112212122212112122222111111122121221212212112121112111222212211221112122111111111111111111111", "positions_angstrom": [[0.094, 4.206, 14.018], [7.858, 8.299, 9.663], [5.755, 3.312, 13.9], [5.884, 2.443, 5.468], [2.902, 3.252, 11.329], [0.564, 1.267, 5.384], [6.792, 2.375, 11.698], [8.22, 1.629, 8.269], [9.023, 6.054, 9.218], [3.215, 5.938, 10.123], [4.979, 0.571, 7.234], [3.121, 4.092, 7.651], [5.104, 1.7, 16.691], [0.637, 9.118, 9.622], [1.573, 0.079, 11.689], [8.508, 2.124, 5.229], [9.079, 7.187, 11.6], [9.2, 8.319, 5.846], [1.771, 8.266, 8.94], [8.0, 7.351, 5.24], [5.28, 0.496, 9.892], [5.835, 0.018, 8.487], [8.375, 8.646, 11.188], [1.862, 1.843, 8.746], [3.276, 1.653, 5.6], [4.509, 7.996, 8.886], [8.466, 2.19, 9.759], [3.449, 4.909, 8.945], [7.176, 8.971, 12.151], [0.13, 3.856, 12.458], [8.04, 4.598, 11.091], [0.033, 5.04, 11.35], [7.012, 6.582, 7.517], [9.158, 5.772, 10.809], [3.934, 6.487, 6.138], [3.232, 8.987, 9.262], [9.583, 1.3, 7.465], [5.411, 6.386, 5.444], [4.66, 1.943, 6.418], [0.157, 7.94, 5.196], [6.974, 6.236, 5.916], [9.45, 9.96, 11.197], [4.115, 2.474, 12.02], [8.162, 2.965, 11.148], [1.915, 0.639, 7.654], [9.534, 1.0, 5.862], [1.792, 3.168, 7.783], [2.84, 7.321, 5.279], [8.152, 7.243, 8.477], [7.395, 0.229, 8.081], [2.162, 9.77, 5.393], [4.149, 7.168, 7.58], [7.429, 4.682, 5.597], [3.195, 5.057, 6.363], [1.643, 8.293, 5.776], [5.343, 0.67, 13.105], [4.514, 6.938, 10.143], [9.048, 9.944, 5.595], [7.467, 2.858, 7.51], [1.906, 6.826, 9.718], [3.065, 4.882, 11.352], [5.587, 2.219, 12.767], [4.41, 3.12, 7.508], [1.981, 0.748, 6.009], [8.942, 1.679, 15.988], [2.856, 2.352, 9.946], [5.731, 8.89, 8.47], [1.535, 3.006, 12.204], [7.337, 3.072, 5.902], [9.196, 7.953, 7.449], [1.437, 8.235, 7.373], [0.404, 10.403, 10.562], [3.895, 4.24, 15.751], [0.036, 7.924, 19.683], [1.736, 0.082, 22.922], [-0.016, 6.481, 23.346], [3.141, 5.511, 19.312], [1.74, 9.329, 21.338], [5.218, 6.528, 17.792], [5.237, 9.336, 21.334], [8.735, 0.083, 22.92], [5.237, 6.809, 21.535], [8.416, 9.678, 19.265], [5.236, 0.086, 22.918], [8.51, 5.447, 17.587], [8.735, 8.321, 17.736], [5.236, 1.559, 21.528], [5.23, 9.159, 19.115], [6.987, 7.923, 21.818], [6.987, 4.04, 23.291], [5.236, 5.335, 22.923], [-0.012, 2.668, 21.82], [3.488, 4.04, 23.294], [-0.189, 5.324, 19.485], [7.081, 7.533, 16.681], [0.28, 1.545, 18.155], [4.117, 0.319, 18.555], [7.006, 8.268, 19.749], [6.575, 5.316, 15.644], [3.389, 8.368, 19.595], [-0.014, 4.038, 23.291], [8.737, 6.804, 21.525], [7.139, 2.805, 19.715], [6.99, 6.483, 23.345], [1.007, 8.178, 17.344], [6.987, 2.673, 21.817], [1.736, 6.801, 21.532], [0.015, 2.801, 19.632], [3.485, 7.921, 21.822], [8.348, 4.448, 19.374], [6.987, 9.29, 23.293], [-0.015, 9.288, 23.288], [6.92, 5.588, 19.839], [1.736, 1.551, 21.53], [6.712, 0.268, 19.24], [3.928, 2.945, 19.655], [3.484, 6.481, 23.35], [5.453, 1.89, 18.825], [8.738, 1.554, 21.53], [7.689, 2.652, 15.738], [1.624, 0.127, 17.586], [-0.246, 6.684, 17.942], [3.486, 2.672, 21.82], [5.045, 4.987, 19.365], [3.767, 9.817, 15.559], [1.526, 9.13, 19.08], [1.736, 5.332, 22.923], [5.236, 4.087, 21.336], [3.486, 1.231, 23.346], [3.488, 9.29, 23.295], [4.473, 6.147, 16.015], [6.985, 1.233, 23.343], [8.734, 9.332, 21.335], [2.163, 1.736, 15.087], [3.246, 0.852, 16.641], [8.737, 4.081, 21.334], [-0.014, 1.23, 23.349], [9.003, 0.664, 17.278], [1.607, 4.321, 19.143], [-0.135, -0.006, 19.392], [8.736, 5.334, 22.917], [5.766, 3.795, 17.891], [-0.013, 7.918, 21.817], [1.739, 4.08, 21.338], [-0.406, 2.787, 16.438], [9.874, 9.008, 15.831], [2.728, 6.708, 15.14], [0.804, 0.924, 13.663], [8.796, 4.845, 15.544], [6.101, 9.254, 13.977], [0.6, 1.276, 9.667], [5.454, 7.528, 15.076], [1.047, 9.384, 14.326], [7.784, 8.759, 15.229], [9.45, 0.767, 14.748], [1.722, 3.873, 15.766], [9.603, 6.807, 15.778], [6.024, 8.992, 17.316], [9.475, 2.719, 12.13], [5.775, 3.407, 15.889], [3.912, 10.493, 11.469], [1.105, 5.243, 17.311], [1.968, 2.742, 17.709], [3.906, 8.826, 12.838], [2.81, 8.51, 14.45]]}, "notes_on_the_results": {"known_limit": "Where our DFT code holds a lanthanide's 4f shell in the core, it uses pslibrary's PAW files with an added f projector. That projector was set by agreement with VASP, so a repeat in VASP isn't wholly independent. "}, "run_times": ["melt and quench of 2 cells with the learned potential PET-MAD, 64 runs (165 atoms): 2,145 to 5,283 s each on 4 vCPUs (AMD EPYC, Intel Xeon).", "r²SCAN relaxation in our DFT code, 126 runs (165 atoms): 118 to 1,327 s each on 16 vCPUs (AMD EPYC, Intel Xeon).", "HSE06 single point in our DFT code, 4 runs (165 atoms): 868 to 1,175 s each on 16 vCPUs (AMD EPYC, Intel Xeon)."]}